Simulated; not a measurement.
{"formula": "Rb2Pu2TiSe6", "space_group": "C2/m", "property": "refractive index and optical absorption", "method": {"name": "r²SCAN+rVV10 by independent particles, moved to HSE06's gap, without excitons, local fields, phonons or spin–orbit coupling", "program": "dft", "known_error": "In our test on PbTe, whose gap spin–orbit coupling nearly closes, this method falsely made it a solar cell of 28% efficiency."}, "notes": ["Spin–orbit coupling, which is left out, splits a partly filled f shell, and may change the gap and this spectrum markedly.", "The onsets share the error of HSE06's gap. We have no test on such magnets, and in our tests on four magnetic dioxides of actinides HSE06 missed the measured gap by 0.3 eV on average.", "The remaining notes are on the crystal's structure and ground state.", "A partly filled 5f shell has several states in r²SCAN, and a calculation can end in one that is up to 0.1 eV per atom above the lowest, with another gap and another ranking of the magnetic orders.", "r²SCAN puts the filled 5f levels of plutonium too high and the empty ones too low, so the real gap may be much wider than r²SCAN's.", "r²SCAN+rVV10 can choose the wrong magnetic order, or give one to a crystal that really has none."], "caution": "Some of these results are doubtful; see the notes after them.", "structure": {"cell": {"a": 7.137, "b": 12.117, "c": 8.355, "beta": 107.29}, "sites": [["Rb", "4g", 0, 0.1742, 0], ["Pu", "4h", 0, 0.3328, 0.5], ["Ti", "2c", 0, 0, 0.5], ["Se", "4i", 0.2346, 0, 0.3123], ["Se", "8j", 0.22, 0.1508, 0.6905]], "relaxed_in": "r²SCAN+rVV10", "starting_structure": "a calculated one from the Alexandria database"}, "values": {"refractive_index_at_long_wavelengths": 2.73, "electronic_permittivity": 7.44, "refractive_index_at_589_nm": 2.33, "refractive_index_at_589_nm_by_polarisation": {"at 21° from b": 2.28, "at 21° from a": 2.48, "nearly perpendicular to the ab plane": 2.41}, "birefringence_at_long_wavelengths": 0.726, "birefringence_at_589_nm": 0.202, "abbe_number": null, "onset_of_direct_absorption_at_1_per_μm_eV": 1.26, "onset_above_band_gap_eV": 0.31, "onset_of_direct_absorption_at_10_per_μm_eV": 1.44, "direct_absorption_at_589_nm_per_μm": 17, "efficiency_of_an_ideal_solar_cell_0.5_μm_thick_by_direct_absorption_percent": 22.4}, "ground_state": {"method": "r²SCAN+rVV10", "program": "dft", "energy_above_hull_meV_per_atom": 48, "magnetic_order": "ferromagnetic", "kind_of_order_is_decided_in_this_method": false}, "notes_on_the_results": {"notes": ["Spin–orbit coupling takes much of r²SCAN+rVV10's gap, so this spectrum, which lacks it, may be far from the real one.", "Every transition is moved up by 0.95 eV, which makes the least direct gap 1.25 eV, as in HSE06. The band gap in HSE06 is 0.95 eV, and without phonons nothing is absorbed between the two.", "The transition across r²SCAN+rVV10's least direct gap, at Γ, is weak: its Kane energy 2|p|²/m is 0.26 eV, as a mean over polarisations. The first transition at that point whose mean Kane energy is 1 eV or more lies 1.64 eV higher.", "Some polarisation reaches 1 per μm at 1.25 eV, and at 2.03 eV all of them do, a spread of 0.77 eV. The first polarisation lies at 16° from a and the last perpendicular to the ab plane, 90° apart.", "Up to 8 eV, the mean ε₂, smoothed by 0.1 eV, has 5 peaks, of which the lowest in energy and the most prominent are 6.2 at 1.6 eV, 6.5 at 3.2 eV, 4.9 at 4.4 eV and 5.6 at 6.3 eV.", "Light of 589 nm lies above the direct gap, so the index there is the real part of a complex one, which we haven't tested and which can change fast with the wavelength. The mean index doesn't rise from 656 nm to 486, where it is 2.53 and 2.32, so it has no Abbe number.", "Sunlight (AM1.5G) offers 50.7 mA/cm² above the band gap of 0.95 eV, of which a film 500 nm thick on a mirror, with no reflection at its front, absorbs 37.0 by direct transitions. With only the radiative loss of a perfect absorber with that gap, a film's efficiency would be 22.4%. With so indirect a gap a real film also absorbs with a phonon's help, as silicon does, and could be far more efficient. That is as uncertain as the absorption near the edge.", "The shift exceeds the gap that it corrects, so the strength of the absorption near the edge is uncertain. Where that absorption is strong, the index is uncertain too, even at long wavelengths. In a magnet one shift for all transitions is crude, and those within an ion's own shell, which colour many such crystals, are missing. Its magnetic order, with its orbitals, has less symmetry than the given structure, and so adds to any difference between polarisations. Domains, or warmth, would average that part out. With Pu, spin–orbit coupling could lower the edge by anything from almost nothing to about 1.2 eV, and no value from this spectrum is corrected for that. If p, d or f levels of Pu form a band edge, spin–orbit coupling mixes them, which can brighten a weak or forbidden transition, though not one that parity forbids, and can shrink the spread between polarisations. r²SCAN+rVV10 misplaces the f levels of Pu, so the transitions from or to them are unreliable.", "The remaining notes are on the crystal's structure and ground state.", "The ground state's moments on plutonium are the spins alone, without the orbital moments that spin–orbit coupling brings. The real moments on plutonium, and their order, may be quite different, or they may vanish.", "The magnetic order is undecided, since an order that lay near or below parallel spins in rougher runs has no final run on this structure.", "The gap depends on the magnetic order: on the k-points of the final runs in r²SCAN+rVV10, an order with opposed spins at +5.9 meV per Pu has a gap of about 0.5 eV, where the given order has none.", "A distortion to a lower symmetry strains the crystal by up to 0.4%, which is averaged out in the structure that is given."]}, "run_times": {"this_property": ["HSE06 single point with band energies, 2 runs (11 atoms, 3×3×3 k-mesh, bands at 7 k-points, spin-polarised): 39 to 63 min each on 16 vCPUs (Intel Xeon).", "PBEsol+U single point, 2 runs (11 atoms, 8 k-points, spin-polarised): 10 s to 4.3 min each on 4 vCPUs.", "PBEsol+U search for the lowest filling of the orbitals (11 atoms, 8 k-points, spin-polarised, light settings): 4.5 min on 4 vCPUs (Intel Xeon).", "r²SCAN+rVV10 single point with independent-particle optics, with its SCF unconverged (11 atoms, 280 k-points, 90 empty bands, spin-polarised): 15 min on 16 vCPUs (Intel Xeon).", "r²SCAN+rVV10 single point with independent-particle optics, 2 runs (11 atoms, 280 k-points, spin-polarised): 14 min (1 k-point for the optics, 44 empty bands) and 35 min (90 empty bands, k·p interpolation between the k-points) on 32 vCPUs (Intel Xeon).", "Together these used 58 vCPU-hours."]}}